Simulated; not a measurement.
{"formula": "Sr2Pt4CuAl3", "space_group": "P-4m2", "property": "Bader charges", "method": {"name": "r²SCAN, with Bader's analysis of the density", "program": "our DFT code", "known_error": "In our tests on over 100 crystals, our DFT code's and VASP's mean charges of an element differed by 0.01 e in the median, and by about 0.3 e at most, in perchlorates, where our DFT code's match a calculation with all the electrons."}, "notes": ["Sites are numbered by element in the order of the structure's list, and are given only where an element's atoms differ by 0.05 e or more.", "A Bader charge is not an oxidation state: in a salt it's usually smaller, and in an alloy it also counts how the atoms share the space.", "Our own script averages the atoms' charges, and gives any maximum of the density on a bond between two like atoms of a non-metal or metalloid to those atoms.", "Electrons between the atoms, as in an electride, count as an atom's unless the density has a maximum there.", "The values leave out spin–orbit coupling."], "structure": {"cell": {"a": 4.362, "c": 10.178}, "sites": [["Sr", "2g", 0, 0.5, 0.2529], ["Pt", "1a", 0, 0, 0], ["Pt", "1b", 0.5, 0.5, 0], ["Pt", "2g", 0, 0.5, 0.6326], ["Cu", "1c", 0.5, 0.5, 0.5], ["Al", "1d", 0, 0, 0.5], ["Al", "2g", 0, 0.5, 0.8783]], "relaxed_in": "r²SCAN", "starting_structure": "a calculated one from the Alexandria database"}, "values": {"mean_charges_e": {"Sr": 1.42, "Pt": -2.11, "Cu": 0.08, "Al": 1.84}, "charges_of_unlike_sites_e": {"Pt1": -1.94, "Pt2": -1.91, "Pt3": -2.29, "Al1": 1.68, "Al2": 1.92}, "mean_basin_volumes_Å3": {"Sr": 17.5, "Pt": 30.4, "Cu": 14.4, "Al": 7.5}}, "ground_state": {"method": "r²SCAN", "program": "our DFT code", "energy_above_hull_meV_per_atom": 34, "magnetic_order": "none"}, "run_times": {"this_property": ["Our DFT code, r²SCAN single point with Bader charges (10 atoms, 486 k-points): 39 s on 4 vCPUs (AMD EPYC)."]}}